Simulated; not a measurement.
{"formula": "Hf3B4", "space_group": "Immm", "property": "surface energy and work function", "of": {"face": "(0 1 1)", "terminations": ["Hf, with Hf at 0.62 Å and B at 1.26 Å beneath it as cut", "Hf, with B at 0.64 Å beneath it as cut"]}, "method": {"name": "r²SCAN on a slab", "program": "dft", "known_error": "In our r²SCAN tests, work functions were 0.2 eV too low on average and up to 0.7 (37 faces of 16 crystals), and five elements' mean surface energies within 21% of measurement; compounds' are untested."}, "notes": ["The surface stress is rough: in our test on one face of a metal, it went from 0.8 to 1.9 N/m with the mesh and the thickness.", "The cut breaks 50.2 Hf–B (2.48 to 2.56 Å) and 29.3 Hf–Hf (3.06 to 3.49 Å) bonds per nm², for the two new faces together.", "The slab's two sides differ, so its energy and stress are their means, and any pair of numbers is in the order of the terminations.", "The slab is bare and stoichiometric. A learned potential (PET-OMat) chose its cut and starting positions, from which r²SCAN relaxed it, with its middle held. A reconstruction may have been missed, and no other thickness was tried.", "The values leave out spin–orbit coupling."], "values": {"mean_surface_energy_J_per_m2": 3.55, "work_function_eV": [3.67, 3.28], "mean_tensile_surface_stress_averaged_over_directions_N_per_m": 2.7, "outer_atoms_move_out_from_slab_middle_A": [{"Hf": -0.16}, {"Hf": -0.09}]}, "structure": {"cell": {"a": 3.18, "b": 3.493, "c": 14.617}, "sites": [["Hf", "2a", 0, 0, 0], ["Hf", "4j", 0.5, 0, 0.1834], ["B", "4i", 0, 0, 0.4373], ["B", "4j", 0.5, 0, 0.3721]], "relaxed_in": "r²SCAN", "starting_structure": "a calculated one, made by putting other elements into a structure from the Materials Project or the Crystallography Open Database and relaxing it with the learned potential PET-OMat", "slab": {"atoms": 28, "thickness_A": 13.6, "surface_cell": {"a": 3.18, "b": 7.68, "gamma": 78.1}}}, "ground_state": {"method": "r²SCAN", "program": "dft", "energy_above_hull_meV_per_atom": 9, "magnetic_order": "none"}, "notes_on_the_results": {"notes": ["Another cut of this face gives 3.55 J/m²."]}, "run_times": {"this_property": ["The learned potential PET-OMat, first guess at the structure, which DFT may not use (7 atoms): 10 s on 4 vCPUs (AMD EPYC).", "The learned potential PET-OMat, screening and relaxations of candidate slabs, 3 runs (at most 112 atoms): from 30 s (1 face) to 76 s (13 faces) on 16 vCPUs (Intel Xeon), summing to 2.3 min.", "r²SCAN relaxation in a fixed cell (14 atoms, 132 k-points, cell with vacuum, 5 steps): 67 s on 4 vCPUs (Intel Xeon Platinum 8259CL).", "r²SCAN single point, 2 runs: 36 s (14 atoms, 272 k-points, cell with vacuum) and 55 s (7 atoms, 2,448 k-points) on 4 vCPUs (Intel Xeon 6975P-C).", "r²SCAN relaxation in a fixed cell, 4 runs (cell with vacuum): from 64 s (28 atoms, 55 k-points, 5 steps) to 2.9 min (56 atoms, 30 k-points, 6 steps) on 16 vCPUs (AMD EPYC), summing to 7.3 min.", "r²SCAN single point, 8 runs: from 24 s (7 atoms, 2,688 k-points) to 3.2 min (56 atoms, 64 k-points, cell with vacuum) on 16 vCPUs (AMD EPYC), summing to 9.3 min.", "Together these used 5.3 vCPU-hours.", "These runs were for 5 cuts of its faces together."]}}